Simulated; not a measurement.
{"material": "amorphous As₇Se₉₃", "family": "infrared chalcogenide glasses", "design": {"base": "Se", "second": "As", "second_percent": 7, "third": null, "third_percent": 0, "fourth": null, "fourth_percent": 0}, "nominal_atomic_percent": {"As": 7.0, "Se": 93.0}, "method": "One cell of this glass, which learned potentials quenched from the melt and DFT then relaxed. One cell's values scatter about the glass's. The melts were cooled under a load, which was chosen to bring six trial glasses near their measured densities. So fast a quench leaves more disorder than a real glass has, and the composition may really crystallise or unmix. VASP then calculated the cells in r²SCAN+rVV10 at one k-point, without spin. A cell counts as relaxed if no force is over 0.15 eV/Å. A learned potential proposes how the ions follow a strain or a field, and directions in which it slides are pinned. That can leave one cell's modulus a fifth too high. The moduli are Voigt's averages, an upper bound. Neighbours are counted within 0.4 Å of the sum of their covalent radii but not across four-membered rings, and their means are over the atoms. The mean bond length averages each kind of bond's median. The formation energy is from the elements' crystals and molecules, whose runs had their own cutoff and k-meshes, with no correction. The electrons' responses are plain r²SCAN's. The spectrum is of independent electrons on a finer mesh, with the empty bands raised by HSE06's shift. Tauc's line is fitted where α is 100,000 to 400,000 per cm. The index is at 1550 nm, from that spectrum alone. The index leaves out the defects' absorption, below the Tauc gap or under 0.25 eV in r²SCAN. A nearly gapless cell's index can be a fifth from the others'.", "check_against_measurements": {"summary": "Against measurements on chalcogenide films and glasses, this method's mean error, and its root-mean-square error in a change, were: density 3% low and 4% (32 cases, and 1 with no value); Young's modulus 14% low and 20% (32 cases); index 7% high and 11% (18 cases); dielectric constant κ 4% high and 24% (8 cases, and 2 with no value); Tauc gap 22% low and 29% (27 cases). Over amorphous materials of all sorts, they were 1% high and 2% for 50 bond lengths, and 1% high and 13% for 53 coordination numbers. Between like materials the Tauc gap did no better than predicting no change. There were too few cases to judge dielectric constant κ. No formation energy or thermal conductivity was compared.", "properties": {"density": {"bar": "met", "least_change_taken_as_resolved": "10%"}, "Young's modulus": {"bar": "missed, with an error in a change of 20%, against a bar of 13% and 44% for predicting no change", "least_change_taken_as_resolved": "22%"}, "refractive index": {"bar": "missed, with an error in a change of 11%, against a bar of 3.5% and 22% for predicting no change", "least_change_taken_as_resolved": "13%"}, "mean bond length": {"bar": "missed, with an error in a change of 2.7% among films, against a bar of 2% and 22% for predicting no change", "least_change_taken_as_resolved": "4%"}, "mean coordination number": {"bar": "missed, with an error in a change of 13% (15% among films), against a bar of 10% and 69% for predicting no change", "least_change_taken_as_resolved": "17%"}}, "failed": {"Tauc gap, between like materials": "an error in a change of 29%, against a bar of 9% and 24% for predicting no change"}}, "atoms_in_the_cell": {"As": 8, "Se": 95}, "density_g_per_cm3": 4.209, "youngs_modulus_gpa": 11.132, "mean_coordination": 2.078, "mean_bond_length_angstrom": 2.371, "formation_energy_ev_per_atom": 0.069, "static_dielectric_constant": 8.522, "refractive_index": 2.654, "tauc_gap_ev": 1.506, "bulk_modulus_gpa": 10.366, "shear_modulus_gpa": 4.213, "electronic_dielectric_constant": 7.091, "hse06_gap_between_levels_at_gamma_ev": 1.897, "failures": [], "structure_from_the_learned_potential": {"cubic_cell_side_angstrom": 14.7, "positions_angstrom": {"As": [[0.847, 11.139, 8.426], [12.126, 10.756, 6.942], [10.579, 7.272, 4.226], [7.19, 10.778, 11.929], [14.449, 6.827, 7.454], [3.078, 12.394, 12.541], [9.722, 2.977, 1.564], [1.766, 2.873, 0.552]], "Se": [[8.747, 5.695, 4.151], [8.743, 0.125, 10.671], [9.561, 14.244, 12.861], [4.542, 5.617, 4.917], [11.946, 1.835, 11.468], [3.048, 10.246, 8.041], [2.039, 6.792, 0.5], [1.366, 13.131, 7.187], [8.58, 8.77, 11.919], [9.685, 11.596, 9.069], [10.168, 13.926, 9.098], [7.82, 0.707, 13.863], [2.523, 11.617, 4.181], [12.187, 6.12, 6.94], [3.173, 10.74, 2.089], [2.5, 13.883, 3.622], [13.873, 7.51, 9.722], [2.547, 7.978, 10.886], [5.602, 13.853, 10.512], [5.195, 0.025, 5.787], [2.673, 7.961, 8.538], [1.244, 6.874, 4.248], [0.555, 7.631, 2.113], [4.423, 5.282, 12.775], [0.359, 3.748, 5.893], [8.726, 2.867, 14.04], [11.34, 0.21, 1.009], [1.581, 1.854, 5.47], [5.421, 10.179, 2.548], [5.933, 10.571, 13.996], [3.806, 2.497, 9.383], [11.201, 11.386, 12.98], [12.343, 13.131, 6.504], [2.392, 8.575, 5.293], [0.58, 1.17, 10.235], [11.209, 7.944, 2.024], [11.855, 10.73, 9.341], [6.289, 3.309, 6.894], [13.347, 0.343, 14.495], [5.942, 4.839, 11.0], [4.768, 8.047, 11.607], [3.882, 2.352, 14.189], [2.113, 2.747, 11.023], [12.067, 2.954, 3.872], [4.378, 4.573, 7.053], [9.667, 11.925, 4.769], [6.359, 12.652, 8.611], [12.296, 5.474, 12.604], [9.344, 3.069, 8.497], [12.133, 2.319, 6.096], [10.462, 5.552, 14.174], [14.008, 14.027, 7.897], [12.49, 5.834, 4.61], [13.045, 2.449, 13.471], [1.921, 13.879, 14.071], [6.519, 12.694, 0.032], [0.154, 14.315, 3.446], [6.338, 1.439, 2.525], [8.62, 12.17, 1.101], [5.837, 5.312, 14.68], [12.295, 9.343, 12.996], [5.725, 2.528, 10.725], [3.382, 2.542, 3.963], [7.972, 4.795, 7.749], [13.93, 9.674, 14.676], [7.904, 7.537, 9.983], [3.696, 0.233, 0.492], [5.865, 14.129, 3.603], [12.035, 5.918, 1.15], [0.956, 11.457, 11.934], [14.36, 9.921, 6.688], [8.288, 10.024, 5.093], [7.38, 9.084, 8.354], [5.36, 10.13, 10.536], [7.09, 14.326, 7.137], [2.453, 4.084, 2.53], [1.135, 9.555, 13.331], [5.597, 7.886, 2.409], [9.145, 8.596, 6.709], [14.243, 12.563, 2.034], [9.485, 10.53, 14.46], [8.343, 4.947, 1.969], [11.514, 7.438, 9.789], [4.754, 7.845, 5.362], [11.794, 0.517, 3.275], [6.54, 7.518, 0.172], [3.241, 13.693, 10.511], [8.703, 1.241, 2.881], [0.992, 4.903, 14.197], [13.448, 2.609, 9.851], [0.863, 4.685, 8.051], [11.2, 5.223, 10.593], [13.258, 10.931, 3.431], [9.882, 1.802, 6.609], [10.962, 11.074, 2.949]]}}, "structure_relaxed_by_dft": {"cubic_cell_side_angstrom": 14.73, "positions_angstrom": {"As": [[0.834, 11.205, 8.429], [12.131, 10.783, 6.941], [10.644, 7.37, 4.177], [7.175, 10.768, 11.981], [14.391, 6.822, 7.439], [3.159, 12.397, 12.534], [9.769, 2.923, 1.614], [1.876, 2.862, 0.706]], "Se": [[8.759, 5.837, 4.083], [8.815, 0.168, 10.663], [9.527, 14.282, 12.886], [4.661, 5.837, 4.984], [11.882, 1.891, 11.64], [3.023, 10.254, 8.102], [2.113, 6.772, 0.575], [1.34, 13.209, 7.19], [8.63, 8.786, 11.809], [9.671, 11.58, 9.084], [10.221, 13.921, 9.124], [7.755, 0.718, 13.873], [2.459, 11.676, 4.236], [12.076, 6.221, 6.971], [3.028, 10.783, 2.12], [2.503, 13.946, 3.667], [13.86, 7.513, 9.718], [2.487, 7.921, 10.901], [5.669, 13.849, 10.474], [5.212, 0.007, 5.831], [2.646, 7.948, 8.558], [1.319, 6.886, 4.276], [0.58, 7.609, 2.138], [4.346, 5.24, 12.706], [0.41, 3.746, 5.872], [8.701, 2.847, 14.117], [11.414, 0.219, 1.011], [1.722, 1.894, 5.501], [5.293, 10.239, 2.462], [6.134, 10.43, 14.152], [3.64, 2.531, 9.374], [11.321, 11.421, 12.801], [12.35, 13.165, 6.433], [2.341, 8.633, 5.345], [0.456, 1.025, 10.428], [11.353, 7.979, 1.972], [11.846, 10.744, 9.339], [6.275, 3.414, 6.911], [13.439, 0.428, 14.551], [5.932, 4.735, 11.024], [4.662, 8.103, 11.751], [3.919, 2.276, 14.257], [1.992, 2.645, 11.097], [12.072, 3.006, 3.89], [4.418, 4.746, 7.117], [9.701, 11.977, 4.751], [6.425, 12.624, 8.571], [12.328, 5.551, 12.662], [9.354, 3.08, 8.534], [12.212, 2.363, 6.124], [10.516, 5.537, 14.254], [13.986, 14.091, 7.841], [12.512, 5.908, 4.632], [13.087, 2.542, 13.581], [1.949, 13.869, 14.013], [6.564, 12.624, 0.052], [0.144, 14.43, 3.393], [6.372, 1.35, 2.545], [8.798, 12.311, 0.977], [5.588, 5.239, 14.721], [12.353, 9.352, 12.952], [5.588, 2.436, 10.672], [3.558, 2.596, 4.037], [8.029, 4.828, 7.746], [13.973, 9.73, 14.665], [7.781, 7.578, 9.967], [3.72, 0.123, 0.468], [5.813, 14.116, 3.63], [12.115, 5.906, 1.18], [1.086, 11.352, 11.906], [14.377, 9.959, 6.706], [8.311, 10.075, 4.979], [7.265, 9.053, 8.272], [5.257, 10.197, 10.67], [7.15, 14.322, 7.134], [2.615, 4.153, 2.613], [1.207, 9.536, 13.423], [5.613, 7.923, 2.401], [9.046, 8.612, 6.637], [14.297, 12.637, 2.0], [9.7, 10.631, 14.457], [8.368, 4.905, 1.972], [11.514, 7.364, 9.774], [4.761, 8.076, 5.409], [11.867, 0.559, 3.29], [6.514, 7.387, 0.203], [3.313, 13.728, 10.516], [8.777, 1.108, 2.859], [1.055, 4.882, 14.346], [13.36, 2.454, 9.909], [0.744, 4.676, 8.065], [11.251, 5.165, 10.643], [13.357, 11.018, 3.413], [9.968, 1.798, 6.681], [11.044, 11.187, 2.94]]}}, "run_times": ["melt and quench on a learned NEP in LAMMPS, and an anneal on PET-MAD-S 1.6, 6 runs (98 to 104 atoms): 650 to 712 s each on 4 vCPUs (Intel Xeon).", "r²SCAN+rVV10 relaxation in VASP, 6 runs (98 to 104 atoms): 549 to 2,216 s each on 16 vCPUs (AMD EPYC, Intel Xeon).", "r²SCAN response to a field in VASP, 4 runs (98 to 104 atoms): 1,224 to 3,055 s each on 16 vCPUs (AMD EPYC, Intel Xeon).", "r²SCAN+rVV10 force constants in VASP, 4 runs (98 to 104 atoms): 506 to 751 s each on 16 vCPUs (AMD EPYC, Intel Xeon).", "r²SCAN+rVV10 elastic constants in VASP, 6 runs (98 to 104 atoms): 658 to 1,656 s each on 16 vCPUs (AMD EPYC, Intel Xeon).", "HSE06 levels in VASP, 4 runs (98 to 104 atoms): 191 to 238 s each on 16 vCPUs (AMD EPYC, Intel Xeon).", "r²SCAN optical spectrum in VASP, 4 runs (98 to 104 atoms): 617 to 974 s each on 16 vCPUs (AMD EPYC)."]}